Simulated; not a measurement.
{"formula": "Mn2Fe", "space_group": "C2/c", "property": "magnetic moments under pressure", "method": {"name": "r²SCAN, from cells of slightly less and more volume with the shape and atoms relaxed, at 0 K", "program": "dft", "known_error": "In our tests of r²SCAN on three strongly magnetic metals, the net moment's fall with pressure was within 12% of the measured one in two of them, but three times too small in YFe₂, and in 29 crystals whose d ln m/d ln V was 1 or more, another meta-GGA found no magnetic order in half, and typically differed by a factor of two in the rest."}, "notes": ["r²SCAN can give V, Cr or Mn moments that are too large, or that the real metal lacks, and may then make it far too soft. In one test, on ten metals in which a third or more of the atoms were of those elements and had at least 1 μB, three bulk moduli were 24 to 43% below the measured ones, and the rest within 18%.", "The remaining notes are on the crystal's structure and ground state.", "r²SCAN puts the magnetic metals Cr, Fe and Co too low in energy beside many of their compounds, so one that has been made can seem unstable, most of all where that element is among its competing phases.", "r²SCAN can give a metal moments that are too large, or that the real one lacks, and can choose the wrong order.", "r²SCAN's large moments on Mn made several metals' volumes over 5% too large in our tests."], "caution": "The crystal's structure or ground state is in some doubt; see the notes after the results.", "structure": {"cell": {"a": 7.988, "b": 4.529, "c": 5.03, "beta": 121.46}, "sites": [["Mn", "8f", 0.1669, 0.0885, 0.252], ["Fe", "4e", 0, 0.579, 0.25]], "relaxed_in": "r²SCAN", "starting_structure": "a calculated one from the Alexandria database"}, "values": {"log_moment_slope_with_log_volume": 1.04, "hydrostatic_bulk_modulus_GPa": 84.2}, "ground_state": {"method": "r²SCAN", "program": "dft", "energy_above_hull_meV_per_atom": 133, "magnetic_order": "antiferromagnetic"}, "notes_on_the_results": {"notes": ["With 2% less and more volume (steps of 0.02 in ln V), and the shape and atoms relaxed, in the same magnetic order, the pressure changes by +1.74 and −1.62 GPa, which is a bulk modulus of 84.2 GPa. Each 1% of volume changes a by 0.35%, b by 0.31% and c by 0.32%, and the angles too.", "The integral of the spin density's size, which is 3.23 μB per atom, changes by −2.13% when squeezed and by +2.02% when stretched, so d ln m/d ln V is 1.04.", "The remaining notes are on the crystal's structure and ground state.", "Another structure of this formula, one from Alexandria in space group I4/mmm, lies 83 meV per atom below the crystal.", "In its magnetic order, a distortion strains the crystal by up to 2.4% and shifts atoms by up to 0.05 Å, which is averaged out in the structure that is given."]}, "run_times": {"this_property": ["r²SCAN relaxation in a fixed cell, 9 runs (12 atoms, 560 k-points, spin-polarised): from 75 s (2 steps) to 3.7 min (7 steps) on 16 vCPUs, summing to 16 min."]}}